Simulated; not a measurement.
{"title": "First ligand exchange, on β-Si₃N₄(0001) with 6.0 NH₂ and 6.0 NH per nm²: GeMe₄ binds at N–H and loses Me as CH₄", "sort": "first ligand exchange", "process": "Steps of this sort occur in a precursor's half-cycle of atomic layer deposition. These molecules and this surface are one of many combinations that were calculated for comparison, and need not be a working process.", "equation": "N–H* + GeMe₄ → N–GeMe₃* + CH₄", "notation": "A star marks what is bound to the surface. Me is methyl.", "surface": "β-Si₃N₄(0001) with 6.0 NH₂ and 6.0 NH per nm²", "molecules": ["GeMe₄, tetramethylgermane", "CH₄, methane"], "series": [{"series": "on several surfaces: GeMe₄ binds at X–H and loses Me as CH₄", "what_changes": "the surface", "here": "β-Si₃N₄(0001) with 6.0 NH₂ and 6.0 NH per nm²"}, {"series": "on β-Si₃N₄(0001) with 6.0 NH₂ and 6.0 NH per nm²: MMe₄ binds at N–H and loses Me as CH₄", "what_changes": "the central atom M", "here": "Ge"}, {"series": "on β-Si₃N₄(0001) with 6.0 NH₂ and 6.0 NH per nm²: GeL₄ binds at N–H and loses L as HL", "what_changes": "the ligand L", "here": "Me"}], "method": {"slab": "The slab was cut from the bulk crystal, with five atomic planes. Its lowest layers are held at the bulk's places, and their cut bonds are capped with H. Its top was annealed with the learned potential PET-MAD-S 1.6, and r²SCAN+rVV10 then chose among several forms. The cell has r²SCAN+rVV10's own lattice constants. The crystal's own narrow channels run straight through the slab, to its held back. For this record DFT relaxed all but the 60 held atoms of the slab's 159 (Si₄₅N₆₉H₄₅), in a periodic cell of 13.16 by 13.16 Å at 120° (1.50 nm²) that is 27.5 Å high. Any DFT that went into making the slab beforehand, as for its lattice constants, was done in our DFT code, another plane-wave PAW code.", "dft": "Plane-wave PAW DFT in VASP 6.6.1, with a cutoff of 500 eV, the Γ point alone, Gaussian smearing of 0.01 eV and a dipole correction. Each gas is one molecule in a box, at the same cutoff. The PAW datasets are VASP's C_GW_new, Ge_d, H_GW, N_GW_new and Si, whose projectors are applied in real space on slabs. Structures were converged on r²SCAN+rVV10's own forces, to 0.03 eV/Å unless a doubt says otherwise, by our optimiser, in which a learned potential only chooses the next point. Each energy is then a single point from a fresh start, with its total moment held at a whole number. Where a closed shell on a slab had orbitals that polarise easily, or a narrow gap, a start with opposed moments was tried too, and a triplet if that won, if the gap was narrow or, in r²SCAN+rVV10, if one atom had filled and empty levels close together. A molecule with a small gap was tried at other total moments. Other methods began from r²SCAN+rVV10's moments, and on a slab kept an open shell's total. The lowest state is given, and that search can miss a lower one. The values in HSE06-D3(BJ), rev-vdW-DF2 and RPBE are such single points on r²SCAN+rVV10's structures, and not those methods' own minima or saddles. RPBE has no dispersion term, so can put a state that dispersion binds, as it does a large adsorbed molecule, far too high. The values on a finer k-mesh are single points on the same structures. Short launches in RPBE start each run, seed its spins, and print the charges of r²SCAN+rVV10's orbitals, which they then hold still. Their energies and forces, of which VASP can warn, aren't used.", "search": "Paths were searched with the potential PET-MAD (PET-MAD-S 1.6, learned from r²SCAN without spin), with D3(BJ) added. From 8 choices of reacting atoms it relaxed 224 poses with the bonds half made, tried to climb from 32 of them to saddles, and drove the bonds from 20 other starts, and found 31 paths, repeats included. The choices were of these sorts: at an NH₂ bonded to one Si, with that group's own hydrogen; at an NH bonded to two Si, with that group's own hydrogen; at an NH₂ bonded to one Si, whose proton is passed on by an NH bonded to two Si; at an NH bonded to two Si, whose proton is passed on by an NH₂ bonded to one Si. A second learned potential made 184 further searches for saddles and relaxed 200 poses of the adsorbed gas. 5 of the lowest paths were then tried in DFT. The record gives one that runs downhill from the gas if there is one, and otherwise the lowest, preferring those without side reactions. Each saddle has a negative curvature in DFT, and was followed down on both sides. A lower path, or another reaction altogether, may exist. Any barrier between the gas and the path's start wasn't searched for in DFT.", "clusters": "A value “on a cluster” is the slab's in HSE06-D3(BJ), plus the named method's less HSE06-D3(BJ)'s on C4H17GeNSi, which is cut from each structure around the reacting atoms, with H on its 3 cut bonds. A gas is its own cluster. Those runs are PySCF's, all-electron and scalar-relativistic (X2C), with density fitting and no counterpoise correction. The functionals are in x2c-TZVPPall with added diffuse functions, and the VV10 and rVV10 terms are evaluated on densities that were converged without them. CCSD(T) is on restricted Hartree–Fock orbitals in x2c-TZVPPall, with a frozen core, and without the empty natural orbitals that MP2 and HSE06 hardly fill. MP2 adds those orbitals and the step to x2c-QZVPPall with diffuse functions, without extrapolating. Whatever the cluster leaves out, such as most of a molecule's binding by dispersion, stays the hybrid's. As a test of the cut, the change from r²SCAN+rVV10 to HSE06-D3(BJ) in the barrier differs by 0.05 eV between cluster and slab, or 2% of that value. In six other cases, ωB97M-V's values on a cluster lay a mean 0.07 eV (6%) from its values on the whole slab in our DFT code, mostly binding more, and 0.19 eV (25%) for one adsorption.", "zero_point_terms": "They are harmonic, from the vibrations of 12 atoms at and around the reacting bonds, with all the others held. Each is for r²SCAN+rVV10's own states, and needn't suit a method whose value is between others. None is given for a value whose free molecule isn't wholly among those atoms. DFT's are from central differences of 0.03 Å, which soften the turning of an X–H, so that a free H₂'s or HF's reads up to about 200i cm⁻¹. "}, "known_errors": ["This sort of step missed our check against measurements. Against 4 measured apparent activation energies, of silanes with silica's OH and of water with Al–CH₃, with zero-point terms added, r²SCAN+rVV10 was off by 0.27 eV on average (31% of their mean size), and too low in 2. On the same structures the error was 0.26 eV (30%) in HSE06-D3(BJ), 0.28 eV (33%) in rev-vdW-DF2, 0.48 eV (56%) in RPBE. Of 5 differences over 0.3 eV between those cases, r²SCAN+rVV10 had the right sign in 3, and was off by 0.45 eV (55%) on average. One reference was measured in supercritical CO₂, and one is our slope through two measured rates. No barrier of a metal precursor, or on a nitride, was checked. As a rough test of energies, one molecule's ligand exchanges in r²SCAN+rVV10 released this share of a whole cycle's measured heat, which includes the film's condensation: 72% for Al₂O₃. These checks, and any counts of repeated searches, are from calculations in our DFT code, another code. On our DFT code's structures for 81 cases, VASP's barriers and energies differed from that code's by a mean 0.016 eV in r²SCAN+rVV10 (1.4% of their mean size), by 0.009 eV or less in HSE06-D3(BJ) and RPBE (under 1%), and by 0.031 eV in rev-vdW-DF2 (3%). In the 38 quickest of 64 cases that were repeated whole, r²SCAN+rVV10's values differed by a median 0.013 eV (1%). But three of those searches ended with another path or site, and had values up to fourfold, or 1.5 eV, apart.", "In 97 random steps of this kind, searched with one potential, a second search with twice the tries found a path more than 0.1 eV lower, or one with no barrier, in 16, where barriers averaged 0.9 eV. Three slower ones hadn't ended, and neither search can find a mechanism that wasn't among its routes.", "In our DFT code, a finer k-mesh moved barriers and reaction energies by under 0.01 eV on average (under 1%), and by 0.17 eV at most.", "Energies are electronic ones, extrapolated to no smearing, with no zero-point, thermal or entropy terms and no spin–orbit coupling. They hold for this slab and coverage, and the slab's size wasn't varied for this case."], "reacting_bonds": {"site_and_mechanism": "at an NH₂ bonded to one Si, with that group's own hydrogen", "bonds_to_form": ["H137–C165", "Ge160–N134"], "bonds_to_break": ["N134–H137", "Ge160–C165"]}, "outcome": "One saddle was found on the path.", "values": [{"quantity": "barrier", "definition": "The energy of the saddle less that of the adsorbed complex. The path itself starts 0.11 eV above the latter, and no barrier between those two was calculated.", "eV": {"r²SCAN+rVV10": 2.47, "CCSD(T) on a cluster": 2.63, "HSE06-D3(BJ)": 2.48, "rev-vdW-DF2": 2.44, "RPBE": 2.98, "ωB97M-V on a cluster": 2.58, "r²SCAN+rVV10 on a finer k-mesh": 2.47}, "agreement": "The slab's 3 methods with dispersion span 0.04 eV, or 2% of r²SCAN+rVV10's value.", "zero_point_term_to_add_eV": {"r²SCAN+rVV10": -0.1}}, {"quantity": "saddle's energy from the gas", "definition": "The energy of the saddle less that of the reactants apart. It's negative where the saddle lies below the gas's level.", "eV": {"r²SCAN+rVV10": 2.02, "CCSD(T) on a cluster": 2.15, "HSE06-D3(BJ)": 1.99, "rev-vdW-DF2": 2.06, "RPBE": 3.26, "ωB97M-V on a cluster": 2.1, "r²SCAN+rVV10 on a finer k-mesh": 2.02}, "agreement": "The slab's 3 methods with dispersion agree on the sign, and span 0.07 eV, or 3% of r²SCAN+rVV10's value. RPBE, without dispersion, has the same sign as r²SCAN+rVV10."}, {"quantity": "reverse barrier", "definition": "The energy of the saddle less that of the path's end.", "eV": {"r²SCAN+rVV10": 2.76, "CCSD(T) on a cluster": 3.03, "HSE06-D3(BJ)": 2.84, "rev-vdW-DF2": 2.74, "RPBE": 3.05, "ωB97M-V on a cluster": 2.95, "r²SCAN+rVV10 on a finer k-mesh": 2.76}, "agreement": "The slab's 3 methods with dispersion span 0.10 eV, or 4% of r²SCAN+rVV10's value.", "zero_point_term_to_add_eV": {"r²SCAN+rVV10": -0.06}}, {"quantity": "largest rise", "definition": "Each method's own largest rise from one state to a later one, between the reactants and the products, among the states that it calculated. In r²SCAN+rVV10 it's from the adsorbed complex to the saddle.", "eV": {"r²SCAN+rVV10": 2.47, "CCSD(T) on a cluster": 2.63, "HSE06-D3(BJ)": 2.48, "rev-vdW-DF2": 2.44, "RPBE": 3.26, "ωB97M-V on a cluster": 2.58, "r²SCAN+rVV10 on a finer k-mesh": 2.47}, "agreement": "The slab's 3 methods with dispersion span 0.04 eV, or 2% of r²SCAN+rVV10's value.", "zero_point_term_to_add_eV": {"r²SCAN+rVV10": -0.1}}, {"quantity": "adsorption energy", "definition": "The energy of the adsorbed complex less that of the reactants apart. It's negative where the gas binds, before it reacts. Only places near the reacting sites were searched.", "eV": {"r²SCAN+rVV10": -0.45, "CCSD(T) on a cluster": -0.48, "HSE06-D3(BJ)": -0.49, "rev-vdW-DF2": -0.38, "RPBE": 0.27, "ωB97M-V on a cluster": -0.48, "r²SCAN+rVV10 on a finer k-mesh": -0.45}, "agreement": "The slab's 3 methods with dispersion agree on the sign, and span 0.11 eV, or 24% of r²SCAN+rVV10's value. RPBE, without dispersion, has the opposite sign to r²SCAN+rVV10."}, {"quantity": "reaction energy", "definition": "The energy of the products apart less that of the reactants apart. It's negative where the step releases energy. The surface after was relaxed from this path's end, and may not be in its lowest form.", "eV": {"r²SCAN+rVV10": -0.59, "CCSD(T) on a cluster": -0.73, "HSE06-D3(BJ)": -0.69, "rev-vdW-DF2": -0.54, "RPBE": 0.08, "ωB97M-V on a cluster": -0.7, "r²SCAN+rVV10 on a finer k-mesh": -0.59}, "agreement": "The slab's 3 methods with dispersion agree on the sign, and span 0.15 eV, or 25% of r²SCAN+rVV10's value. RPBE, without dispersion, has the opposite sign to r²SCAN+rVV10."}, {"quantity": "reaction energy before anything leaves", "definition": "The energy of the path's end less that of the reactants apart.", "eV": {"r²SCAN+rVV10": -0.74, "CCSD(T) on a cluster": -0.88, "HSE06-D3(BJ)": -0.85, "rev-vdW-DF2": -0.67, "RPBE": 0.21, "ωB97M-V on a cluster": -0.85, "r²SCAN+rVV10 on a finer k-mesh": -0.75}, "agreement": "The slab's 3 methods with dispersion agree on the sign, and span 0.18 eV, or 24% of r²SCAN+rVV10's value. RPBE, without dispersion, has the opposite sign to r²SCAN+rVV10."}, {"quantity": "desorption energy of what leaves", "definition": "The energy of the products apart less that of the path's end. It includes the surface's relaxation afterwards, and no barrier to it was searched for.", "eV": {"r²SCAN+rVV10": 0.15, "CCSD(T) on a cluster": 0.15, "HSE06-D3(BJ)": 0.16, "rev-vdW-DF2": 0.14, "RPBE": -0.13, "ωB97M-V on a cluster": 0.15, "r²SCAN+rVV10 on a finer k-mesh": 0.15}, "agreement": "The slab's 3 methods with dispersion agree on the sign, and span 0.02 eV, or 13% of r²SCAN+rVV10's value. RPBE, without dispersion, has the opposite sign to r²SCAN+rVV10.", "zero_point_term_to_add_eV": {"r²SCAN+rVV10": -0.02}}], "rate_constants": {"about": "log₁₀ of rates in s⁻¹ over one saddle at one site, by harmonic transition-state theory. Each takes its method's energies, and r²SCAN+rVV10's quantum vibrations of the atoms that the zero-point terms cover, with those under 50 cm⁻¹ raised to that. The spread is that of the methods with dispersion. It isn't the whole error, since tunnelling, other paths, anharmonic motion and the other atoms' entropy are left out. None is given where a barrier is too low for the theory, or from a molecule that the method binds by under 3kT. They haven't been checked against measurements, and aren't rates of growth or etching.", "tables": [{"of": "From the adsorbed complex over the saddle. The molecule can desorb instead, so this doesn't rank gases by how readily they react.", "rates": [{"celsius": 100, "log10_per_second": {"r²SCAN+rVV10": -19.8, "CCSD(T) on a cluster": -21.9, "HSE06-D3(BJ)": -20.0, "rev-vdW-DF2": -19.4, "RPBE": null, "ωB97M-V on a cluster": -21.3}, "spread_in_decades": 2.5}, {"celsius": 200, "log10_per_second": {"r²SCAN+rVV10": -13.0, "CCSD(T) on a cluster": -14.7, "HSE06-D3(BJ)": -13.2, "rev-vdW-DF2": -12.8, "RPBE": null, "ωB97M-V on a cluster": -14.2}, "spread_in_decades": 1.9}, {"celsius": 300, "log10_per_second": {"r²SCAN+rVV10": -8.6, "CCSD(T) on a cluster": -10.0, "HSE06-D3(BJ)": -8.8, "rev-vdW-DF2": -8.4, "RPBE": null, "ωB97M-V on a cluster": -9.6}, "spread_in_decades": 1.6}, {"celsius": 400, "log10_per_second": {"r²SCAN+rVV10": -5.5, "CCSD(T) on a cluster": -6.8, "HSE06-D3(BJ)": -5.7, "rev-vdW-DF2": -5.4, "RPBE": null, "ωB97M-V on a cluster": -6.4}, "spread_in_decades": 1.4}]}, {"of": "Backwards from the path's end over the saddle. The molecule can desorb instead, so this doesn't rank gases by how readily they react.", "rates": [{"celsius": 100, "log10_per_second": {"r²SCAN+rVV10": -26.3, "CCSD(T) on a cluster": -29.9, "HSE06-D3(BJ)": -27.3, "rev-vdW-DF2": -25.9, "RPBE": null, "ωB97M-V on a cluster": -28.8}, "spread_in_decades": 4.0}, {"celsius": 200, "log10_per_second": {"r²SCAN+rVV10": -18.7, "CCSD(T) on a cluster": -21.5, "HSE06-D3(BJ)": -19.5, "rev-vdW-DF2": null, "RPBE": null, "ωB97M-V on a cluster": -20.7}}]}]}, "notes": ["A separate search over sites and conformers found no product of this equation alone that lies more than 0.05 eV below this path's.", "HSE06-D3(BJ)'s exact exchange is on VASP's coarser grid (PRECFOCK = Fast). "], "states": {"about": "All of these are r²SCAN+rVV10's, unless a key names another method. An atom's number is its place in the cell, and a bonded neighbour is any atom within about 1.3 times the sum of the covalent radii, which at a saddle can be a mere contact. Energies count from the surface before the step, with any arriving gas far away. An imaginary wavenumber is from DFT's curvature along a direction that the optimiser's model gave, so its size is roughly a lower limit. Stiff vibrations are the harmonic ones above 1300 cm⁻¹, of the atoms around the reacting bonds alone. A slab's gap and edges are those of the whole thin slab at its k-points, surface states and underside included, so they aren't the material's own. Where a molecule has no bound empty level, its LUMO is a state of its box. The dipole is the whole cell's, and is positive where its positive end is on top. Bader's charges are from VASP's smooth valence density, in basins that critic2 found, and in tests lay up to 0.23 e from those of our DFT code (about 6% of Si's, and 10% of H's). ", "in_order": [{"state": "the surface before the step", "is": "a minimum", "lengths_Å": {"N134–H137": 1.01}, "stiff_vibrations_per_cm": [1526, 3502, 3603], "bonded_neighbours_Å": {"N134": "H140 1.01, H137 1.01, Si86 1.73", "H137": "N134 1.01"}, "bader_charges_e": {"N134": -1.65, "H137": 0.41}, "gap_eV": {"r²SCAN+rVV10": 3.7, "HSE06-D3(BJ)": 4.14}, "band_edges_from_the_vacuum_eV": {"r²SCAN+rVV10": {"highest_filled": -4.24, "lowest_empty": -0.54}, "HSE06-D3(BJ)": {"highest_filled": -4.87, "lowest_empty": -0.73}}, "dipole_e_Å": 0.75}, {"state": "the arriving gas", "is": "a molecule of GeC₄H₁₂", "lengths_Å": {"Ge160–C165": 1.95}, "stiff_vibrations_per_cm": [1450, 1454, 3025, 3114, 3116], "bonded_neighbours_Å": {"Ge160": "C169 1.95, C165 1.95, C161 1.95, C173 1.95", "C165": "H166 1.09, H167 1.09, H168 1.09, Ge160 1.95"}, "bader_charges_e": {"Ge160": 1.55, "C165": -0.35}, "homo_lumo_gap_eV": {"r²SCAN+rVV10": 6.79, "HSE06-D3(BJ)": 7.06}}, {"state": "the adsorbed complex", "is": "a minimum off the path, the lowest that was found with the gas whole, which may lie at another site", "energy_eV": -0.45, "lengths_Å": {"Ge160–C165": 1.95, "H168–H159": 2.29, "H170–H140": 2.3}, "stiff_vibrations_per_cm": [1445, 1454, 1522, 3019, 3100, 3129, 3498, 3598], "bonded_neighbours_Å": {"H140": "N134 1.01", "H159": "N153 1.01", "Ge160": "C165 1.95, C169 1.95, C161 1.96, C173 1.96", "C165": "H168 1.09, H167 1.09, H166 1.09, Ge160 1.95", "H168": "C165 1.09", "H170": "C169 1.09"}, "bader_charges_e": {"H140": 0.47, "H159": 0.47, "Ge160": 1.54, "C165": -0.38, "H168": 0.04, "H170": 0.03, "sum over the atoms from the gas": -0.01}, "gap_eV": {"r²SCAN+rVV10": 3.65, "HSE06-D3(BJ)": 4.07}, "dipole_e_Å": 0.68}, {"state": "the path's start", "is": "a minimum", "energy_eV": -0.34, "lengths_Å": {"H137–C165": 2.76, "Ge160–N134": 4.18, "N134–H137": 1.01, "Ge160–C165": 1.96}}, {"state": "the saddle", "is": "a saddle", "energy_eV": 2.02, "lengths_Å": {"H137–C165": 1.75, "Ge160–N134": 2.03, "N134–H137": 1.1, "Ge160–C165": 2.57}, "angles_deg": {"N134–H137–C165": 153, "Ge160–C165–H137": 55, "H137–N134–Ge160": 79, "C165–Ge160–N134": 73}, "imaginary_wavenumber_per_cm": 342, "stiff_vibrations_per_cm": [1439, 1452, 1561, 2193, 2949, 3031, 3049, 3328], "bonded_neighbours_Å": {"N134": "H140 1.03, H137 1.10, Si86 1.78, Ge160 2.03", "H137": "N134 1.10", "Ge160": "C173 1.96, C169 1.96, C161 1.99, N134 2.03", "C165": "H167 1.10, H168 1.10, H166 1.10"}, "bader_charges_e": {"N134": -1.7, "H137": 0.48, "Ge160": 1.67, "C165": -0.36}, "gap_eV": {"r²SCAN+rVV10": 3.25, "HSE06-D3(BJ)": 3.62}, "dipole_e_Å": 0.31}, {"state": "the path's end", "is": "a minimum", "energy_eV": -0.74, "lengths_Å": {"H137–C165": 1.09, "Ge160–N134": 1.84, "N134–H137": 4.03, "Ge160–C165": 4.65}, "bonded_neighbours_Å": {"N134": "H140 1.02, Si86 1.72, Ge160 1.84", "H137": "C165 1.09", "Ge160": "N134 1.84, C173 1.95, C169 1.95, C161 1.96", "C165": "H137 1.09, H167 1.09, H166 1.09, H168 1.09"}, "bader_charges_e": {"N134": -1.81, "H137": 0.02, "Ge160": 1.71, "C165": 0.06}, "gap_eV": {"r²SCAN+rVV10": 3.69, "HSE06-D3(BJ)": 4.14}, "dipole_e_Å": 0.67}, {"state": "the surface after the step", "is": "a minimum", "lengths_Å": {"Ge160–N134": 1.84}, "stiff_vibrations_per_cm": [3341], "bonded_neighbours_Å": {"N134": "H140 1.02, Si86 1.72, Ge160 1.84", "Ge160": "N134 1.84, C173 1.95, C169 1.95, C161 1.96"}, "bader_charges_e": {"N134": -1.81, "Ge160": 1.71}, "gap_eV": {"r²SCAN+rVV10": 3.71, "HSE06-D3(BJ)": 4.18}, "band_edges_from_the_vacuum_eV": {"r²SCAN+rVV10": {"highest_filled": -4.33, "lowest_empty": -0.62}, "HSE06-D3(BJ)": {"highest_filled": -4.92, "lowest_empty": -0.74}}, "dipole_e_Å": 0.68}, {"state": "the leaving gas", "is": "a molecule of CH₄", "lengths_Å": {"H137–C165": 1.09}, "bonded_neighbours_Å": {"H137": "C165 1.09", "C165": "H167 1.09, H137 1.09, H166 1.09, H168 1.09"}, "bader_charges_e": {"H137": -0.01, "C165": 0.06}, "homo_lumo_gap_eV": {"r²SCAN+rVV10": 9.67, "HSE06-D3(BJ)": 10.15}}]}, "structures": {"about": "Positions in Å of the reacting groups and the atoms that hold them, with the vacuum along +z. The slab is periodic in its plane, so two bonded atoms may be printed a cell apart. The minima and saddles are r²SCAN+rVV10's.", "the path's start": "Si86 1.54 9.80 13.02; N134 2.10 8.94 14.40; H137 2.00 9.44 15.28; H140 1.79 7.98 14.49; Ge160 2.16 11.10 17.98; C161 0.49 10.35 17.29; H162 0.36 10.50 16.21; H163 -0.36 10.82 17.79; H164 0.44 9.27 17.49; C165 3.73 10.14 17.32; H166 3.83 10.18 16.23; H167 4.63 10.58 17.76; H168 3.68 9.09 17.61; C169 2.28 13.00 17.52; H170 2.38 13.17 16.44; H171 3.15 13.45 18.01; H172 1.39 13.53 17.86; C173 2.12 10.94 19.92; H174 1.27 11.48 20.34; H175 3.04 11.34 20.36; H176 2.04 9.89 20.21", "the saddle": "Si86 1.51 9.84 13.03; N134 1.86 8.94 14.53; H137 2.90 8.91 14.90; H140 1.57 7.96 14.38; Ge160 1.59 9.42 16.48; C161 -0.37 9.72 16.64; H162 -0.78 10.49 15.99; H163 -0.51 10.04 17.67; H164 -0.93 8.79 16.51; C165 4.12 9.07 16.15; H166 4.70 9.98 15.94; H167 4.14 8.95 17.24; H168 4.68 8.22 15.75; C169 2.22 11.18 17.07; H170 2.36 11.80 16.19; H171 3.16 11.11 17.61; H172 1.46 11.65 17.70; C173 1.78 7.76 17.50; H174 0.80 7.38 17.80; H175 2.39 7.94 18.39; H176 2.30 7.02 16.89", "the path's end": "Si86 1.53 9.81 13.04; N134 2.02 8.89 14.40; H137 5.23 7.21 16.19; H140 1.88 7.90 14.19; Ge160 1.85 9.13 16.22; C161 0.12 9.84 16.78; H162 -0.23 10.64 16.12; H163 0.20 10.24 17.80; H164 -0.63 9.05 16.78; C165 5.80 6.80 17.02; H166 6.21 7.62 17.61; H167 5.16 6.18 17.65; H168 6.62 6.19 16.62; C169 3.25 10.30 16.91; H170 2.96 11.35 16.79; H171 4.20 10.13 16.39; H172 3.40 10.11 17.97; C173 2.05 7.33 16.95; H174 1.11 6.78 16.84; H175 2.31 7.36 18.01; H176 2.84 6.79 16.41"}, "run_times": ["search for the step's paths with the learned potential PET-MAD and D3(BJ) (176 atoms): 10,781 s on 16 vCPUs (AMD EPYC).", "first guesses at the step's saddles with the learned potential PET-MAD and D3(BJ) (176 atoms): 810 s on 16 vCPUs (AMD EPYC).", "searches for saddles and their ends with a learned potential, and not DFT, 3 runs (176 atoms): 54 to 619 s each on one shared H100.", "relaxations with a learned potential, and not DFT, 2 runs (171 to 176 atoms): 22 to 57 s each on one shared H100.", "checks of the proposed structures with the learned potential PET-MAD and D3(BJ), 2 runs (176 atoms): 60 to 215 s each on 8 vCPUs (AMD EPYC).", "search for the lowest product with the learned potential PET-MAD and D3(BJ) (176 atoms): 684 s on 16 vCPUs (Intel Xeon).", "single points of a molecule or a capped cluster in HSE06-D3(BJ), ωB97M-V, r²SCAN+rVV10, in a triple-zeta basis, in PySCF, 7 runs (5 to 24 atoms): 13 to 189 s each on 8 vCPUs (AMD EPYC, Intel Xeon).", "CCSD(T) of a molecule or a capped cluster in a triple-zeta basis, with MP2 in a quadruple-zeta one, in PySCF, 3 runs (5 to 17 atoms): 9 to 218 s each on 8 vCPUs (AMD EPYC, Intel Xeon).", "CCSD(T) of a molecule or a capped cluster in a triple-zeta basis, with MP2 in a quadruple-zeta one, in PySCF, 4 runs (19 to 24 atoms): 263 to 600 s each on 16 vCPUs (AMD EPYC, Intel Xeon)."]}